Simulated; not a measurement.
{"formula": "RbC4N5", "space_group": "P2_1/c", "property": "dielectric response", "method": {"name": "r²SCAN perturbation theory, at 0 K", "program": "dft", "known_error": "In our tests against measurements, in r²SCAN, electronic permittivities of main-group and closed-shell compounds were typically 4% too high (65 crystals), and static ones under 20 were 4% off (85, mostly measured at room temperature)."}, "notes": ["The indices and the reflectance, at normal incidence, hold well below the gap and above the vibrations, and the polarisability is by Clausius and Mossotti's relation. A single permittivity is a mean over directions, and the single index and the reflectance follow from the mean electronic permittivity. The principal indices are listed lowest first, and the birefringence is their spread.", "Tensors have x along a and y in the plane of a and b, and a Born tensor is that of the atom at its site's listed position, with a row for each direction of the field. An element's sites are numbered in the structure's order.", "The listed frequencies are harmonic, at Γ and transverse, with each degenerate set given once. Stability away from Γ wasn't calculated.", "The remaining notes are on the crystal's structure and ground state.", "The gap in r²SCAN is typically 20 to 30% too narrow, by our tests."], "values": {"static_permittivity": 3.96, "electronic_permittivity": 2.4, "ionic_permittivity": 1.57, "refractive_index": 1.55, "principal_refractive_indices": [1.381, 1.623, 1.628], "birefringence": 0.248, "reflectance_below_the_gap": 0.046, "electronic_polarisability_Å3_per_formula_unit": 13.1, "static_permittivity_tensor": [[4.04, 0, 0.1], [0, 3.95, 0], [0.1, 0, 3.91]], "electronic_permittivity_tensor": [[2.45, 0, 0.31], [0, 2.65, 0], [0.31, 0, 2.08]], "born_charges_e": [{"site": "Rb", "mean": 1.39, "tensor": [[1.44, 0.01, 0.09], [-0.08, 1.54, 0.09], [0.19, 0, 1.18]]}, {"site": "C1", "mean": 0.52, "tensor": [[0.14, 0.19, -0.07], [0.04, 1.17, -0.02], [-0.08, 0.03, 0.25]]}, {"site": "C2", "mean": 0.09, "tensor": [[0.43, 0.03, 0.13], [0.2, -0.41, 0.11], [0.13, 0.04, 0.25]]}, {"site": "C3", "mean": 0.02, "tensor": [[-0.27, -0.29, -0.24], [-0.16, 0.32, -0.11], [-0.22, -0.16, 0]]}, {"site": "C4", "mean": 0.5, "tensor": [[0.93, -0.18, 0.37], [0, 0.07, 0.02], [0.33, -0.1, 0.52]]}, {"site": "N1", "mean": -0.37, "tensor": [[-0.64, -0.15, -0.15], [-0.24, -0.08, -0.15], [-0.17, -0.14, -0.4]]}, {"site": "N2", "mean": -0.38, "tensor": [[-0.37, -0.21, 0.05], [-0.17, -0.44, -0.08], [0.01, -0.16, -0.33]]}, {"site": "N3", "mean": -0.7, "tensor": [[-0.49, 0.1, 0.03], [0.05, -1.09, -0.03], [-0.01, 0.02, -0.52]]}, {"site": "N4", "mean": -0.37, "tensor": [[-0.2, 0.34, 0.03], [0.21, -0.64, 0.11], [0.05, 0.17, -0.27]]}, {"site": "N5", "mean": -0.69, "tensor": [[-0.97, -0.06, -0.25], [0.01, -0.43, 0], [-0.23, -0.09, -0.67]]}], "infrared_active_frequencies_cm-1": [46, 53, 61, 61, 67, 72, 82, 83, 87, 89, 102, 103, 105, 108, 124, 127, 141, 187, 196, 202, 216, 229, 236, 492, 495, 496, 497, 539, 540, 555, 558, 654, 655, 669, 669, 719, 719, 727, 729, 1021, 1022, 1101, 1111, 1186, 1187, 1199, 1203, 1287, 1287, 1389, 1390, 1505, 1505, 2293, 2294, 2295, 2297], "permittivity_that_each_adds": [0.12, 0.0, 0.0, 0.05, 0.0, 0.34, 0.02, 0.0, 0.0, 0.07, 0.0, 0.33, 0.37, 0.02, 0.0, 0.03, 0.0, 0.0, 0.0, 0.14, 0.0, 0.03, 0.02, 0.0, 0.0, 0.0, 0.0, 0.0, 0.0, 0.0, 0.0, 0.0, 0.0, 0.0, 0.0, 0.0, 0.0, 0.0, 0.0, 0.0, 0.0, 0.0, 0.0, 0.0, 0.0, 0.0, 0.0, 0.0, 0.0, 0.0, 0.0, 0.0, 0.0, 0.0, 0.0, 0.0, 0.0], "other_optical_frequencies_cm-1": [38, 42, 46, 48, 52, 54, 62, 67, 68, 75, 79, 91, 96, 99, 102, 105, 105, 126, 136, 150, 179, 186, 210, 224, 236, 238, 492, 496, 497, 498, 539, 539, 556, 558, 655, 655, 669, 670, 719, 720, 727, 729, 1021, 1023, 1100, 1107, 1186, 1188, 1200, 1202, 1287, 1287, 1389, 1390, 1505, 1506, 2293, 2293, 2296, 2298], "highest_polar_longitudinal_frequency_cm-1": 2302}, "structure": {"cell": {"a": 9.424, "b": 10.64, "c": 7.069, "beta": 102.88}, "sites": [["Rb", "4e", 0.1806, 0.1486, 0.4316], ["C", "4e", 0.1922, 0.5445, 0.4852], ["C", "4e", 0.1938, 0.6764, 0.4755], ["C", "4e", 0.3075, 0.7396, 0.0478], ["C", "4e", 0.4516, 0.7367, 0.6467], ["N", "4e", 0.0765, 0.7458, 0.3923], ["N", "4e", 0.1169, 0.6346, 0.9139], ["N", "4e", 0.192, 0.064, 0.9955], ["N", "4e", 0.2548, 0.6224, 0.0066], ["N", "4e", 0.4297, 0.2182, 0.7711]], "relaxed_in": "r²SCAN", "starting_structure": "a measured one from the Crystallography Open Database"}, "ground_state": {"method": "r²SCAN", "program": "dft", "energy_above_hull_meV_per_atom": 294, "magnetic_order": "none"}, "notes_on_the_results": {"notes": ["Of the 1.57 that the ions add to the mean permittivity, 0.37 comes from the vibration at 105 cm⁻¹ (kinetic energy 50% Rb, 36% N and 14% C), 0.34 from that at 72 cm⁻¹ (45% Rb, 38% N and 17% C) and 0.33 from that at 103 cm⁻¹ (45% Rb, 42% N and 13% C). The lowest vibration that adds 0.1 or more is at 46 cm⁻¹ (38% N, 36% Rb and 27% C), and adds 0.12. The polar vibrations' mean frequency, weighted by what each adds and taken over inverse squares, is 84 cm⁻¹.", "The lowest optical vibration's kinetic energy is 56% Rb, 27% N and 17% C, and the highest one's 64% C and 36% N.", "The structure's symmetry forbids piezoelectricity."]}, "run_times": {"this_property": ["r²SCAN DFPT Γ-point phonons, permittivity and Born charges with their ground state (40 atoms, 20 k-points, further k-points of its own for the field's response): 2.6 min on 16 vCPUs (AMD EPYC)."]}}